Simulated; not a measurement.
{"formula": "WNiP", "space_group": "P-62m", "property": "vacancy", "of": {"defect": "P vacancy", "site": ["P", "2d", "1/3", "2/3", 0.5], "charge": 0}, "method": {"name": "r²SCAN supercell, relaxed in a fixed cell", "program": "dft", "known_error": "In 25 pure metals the vacancy's energy was 0.3 eV from the measured one on average and up to 1.1 eV off; no alloy or metallic compound was checked, and of magnetic compounds only two oxides, whose O vacancies were 0.3 and 0.9 eV too high."}, "notes": ["It is in a supercell of 54 atoms that repeats every 9.5 Å.", "In the compound the chemical potential of P is at most its element's, and wherever it is lower, the vacancy costs less by as much.", "An element's sites are numbered in the order in which the structure lists them.", "The values leave out spin–orbit coupling."], "caution": "The crystal's structure or ground state is in some doubt; see the notes after the results.", "values": {"formation_energy_with_its_atom_put_in_its_element_eV": 1.93, "the_same_with_no_atom_moved_eV": 2.25, "element_as": "black P (space group Cmce; measured enthalpies usually start from red P or else from white P, which lies higher)", "change_of_net_moment_muB": 0.0}, "structure": {"cell": {"a": 5.79, "c": 3.769}, "sites": [["W", "3f", 0.4144, 0, 0], ["Ni", "3g", 0.7473, 0, 0.5], ["P", "1a", 0, 0, 0], ["P", "2d", "1/3", "2/3", 0.5]], "relaxed_in": "r²SCAN", "starting_structure": "a calculated one from the Materials Project"}, "ground_state": {"method": "r²SCAN", "program": "dft", "energy_above_hull_meV_per_atom": 52, "magnetic_order": "none"}, "notes_on_the_results": {"notes": ["Of the sites that DFT relaxed, the cheapest is P2.", "Relaxing moves the nearest atoms: 3 Ni by under 0.01 Å; 6 W by 0.09 Å inwards.", "A learned potential (PET-OMat) gave DFT its first guesses, and found no other low minimum by pushing the atoms around this vacancy. Also relaxed: P1, 0.54 eV higher (its largest move is W's 0.13 Å). That comparison is only on the relaxation's coarser k-points.", "The remaining notes are on the crystal's structure and ground state.", "Learned potentials relaxed some other structures of this formula and put them higher, and DFT didn't calculate them, so one may still be lower."]}, "run_times": {"this_property": ["The learned potential PET-OMat, relaxations of a supercell with a vacancy (53 atoms, 2 defect positions): 32 s on 16 vCPUs (AMD EPYC).", "r²SCAN relaxation in a fixed cell, 3 runs (3×3×3 k-mesh): from 28 s (53 atoms, 4 steps) to 64 s (54 atoms, 5 steps) on 16 vCPUs (AMD EPYC), summing to 2.0 min.", "r²SCAN single point, 6 runs (53 atoms): from 17 s (3×3×3 k-mesh) to 98 s (6×6×6 k-mesh) on 16 vCPUs (AMD EPYC), summing to 4.6 min.", "r²SCAN single point, 3 runs: from 9 s (9 atoms, 162 k-points) to 47 s (53 atoms, 3×3×3 k-mesh) on 4 vCPUs (AMD EPYC), summing to 88 s.", "Together these used 2.0 vCPU-hours.", "Its runs, timed or not, include those on the perfect crystal, but not any shared ones behind its element's energy."]}}